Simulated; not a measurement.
{"formula": "Ge", "space_group": "Fd-3m", "property": "a dopant's or impurity's charge states, levels and formation energy", "of": {"defect": "Ba on Ge's site"}, "series": ["Guests on Ge's site in Ge (Fd-3m)", "Ba on Ge's site in different crystals"], "results": {"r²SCAN": {"method": {"name": "r²SCAN supercell at one k-point, searched from several starting structures in PBEsol, corrected for its size, and set against HSE06's band edges, with the energies of the states that are stable or nearly so from a larger supercell of 128 atoms at four k-points", "program": "VASP 6.6.1 for the supercells and the alignment of the band edges, and our DFT code for the host's permittivities, gap in HSE06 and competing phases, with our own scripts for the search, the relaxations and the size correction", "known_error": "As it's run here, against 16 measured levels of s and p elements on a site (12 in Si or Ge), this method was 0.09 eV off on average, or 7% of the gap (34% at worst), where guessing mid-gap is 31% off. That passed our mark. It gave no value for 2 more. For impurities of all sorts it missed our pass mark in Ge, since it lacked over a fifth of the levels and it often mistook the change from one guest to another: 29 levels were 24% of the gap off on average, and mostly too high. The tests of the method as it's run here weren't blind: the calculation, and our rules for which values count, were refined after results on those cases had been seen, though nothing was fitted to them. Formation energies were checked only for 8 interstitial 3d metals in Si, and were 0.43 eV (16%) from measured ones on average, and mostly too low.", "formation_energies": "They are VASP's, all lowered by 0.05 eV, which is our DFT code's difference from it on single points at a charge of −1, each with its own elements. That is because VASP's PAW files here are lighter."}, "values": {"host_band_gap_in_HSE06_eV": 0.76, "stable_charges": [0, -1, -2], "further_charges_may_be_stable": true, "transition_levels": [{"charges": "0/-1", "above_valence_band_eV": 0.36, "below_conduction_band_eV": 0.4}, {"charges": "-1/-2", "above_valence_band_eV": 0.54, "below_conduction_band_eV": 0.22}], "formation_energy_with_fermi_level_at_valence_band_top_eV": {"0": 4.16, "-1": 4.52, "-2": 5.06}, "formation_energy_with_fermi_level_in_mid_gap_eV": 4.14, "growth_for_these_energies": {"favours_the_defect": "most", "chemical_potentials_from_elements_at_0_K_eV": {"Ba": -1.87, "Ge": 0.0}, "in_equilibrium_with": ["solid BaGe₂ from the Materials Project"]}, "unpaired_electrons": {"0": 0, "-1": 1, "-2": 0}, "capture_of_a_carrier": {"check_of_the_relaxation_energy": {"method": "r²SCAN in VASP, on its own structures, corrected for each cell's size", "in_128_atoms_with_four_k_points_eV": 0.19}, "doubt": "In r²SCAN a larger supercell with four k-points makes the relaxation energy 46% higher. Neither cell's value is known to be right. This capture's own is the first cell's, so it and the distance, Huang–Rhys factor, barrier and emission that go with it can't be trusted. The zero-phonon line doesn't depend on it.", "charge_before": 0, "captures": "electron", "zero_phonon_line_eV": 0.4, "mean_phonon_energy_meV": null, "huang_rhys_factor": null, "classical_barrier_to_nonradiative_capture_eV": null, "emission_peak_if_radiative_eV": null, "emission_width_at_300_K_eV": null}}, "bader_charges": {"method": "Bader's partition of r²SCAN's density in our DFT code, on VASP's structures and spins, in units of e. They are usually much smaller than formal charges.", "by_the_cell's_charge": {"0": {"guest": 1.15, "atom_that_it_replaces": 0.0, "nearest_neighbours": [{"element": "Ge", "count": 9, "mean_charge": -0.12, "in_the_perfect_crystal": 0.0}]}, "−1": {"guest": 1.18, "atom_that_it_replaces": 0.0, "nearest_neighbours": [{"element": "Ge", "count": 10, "mean_charge": -0.14, "in_the_perfect_crystal": 0.0}]}, "−2": {"guest": 1.19, "atom_that_it_replaces": 0.0, "nearest_neighbours": [{"element": "Ge", "count": 10, "mean_charge": -0.16, "in_the_perfect_crystal": 0.0}]}}}, "second_code": {"method": "Our DFT code repeated the stable states in r²SCAN as single points on VASP's structures and spins, with its own PAW files and its own energies of the elements. It then searched each for a lower electronic state, with the spin free and the atoms held. The structures, the band edges, any change in a larger supercell and any hydrogen-like estimate are taken from the first calculation, so those aren't checked.", "levels_above_valence_band": {"(0/−1)": {"VASP_eV": 0.36, "dft_eV": 0.35, "difference_as_percent_of_the_gap": -0.8}, "(−1/−2)": {"VASP_eV": 0.54, "dft_eV": 0.52, "difference_as_percent_of_the_gap": -1.8}}, "formation_energy_from_the_elements_in_mid_gap": {"VASP_eV": 2.32, "dft_eV": 2.27, "difference_as_percent": -2.2}, "search_by_charge": {"0": "It found no state more than 0.05 eV lower.", "−1": "It found no state more than 0.05 eV lower.", "−2": "It found no state more than 0.05 eV lower."}}, "g0w0": {"method": "Our DFT code ran G₀W₀ from r²SCAN, without spin–orbit coupling, on the host's own cell, with a k-mesh of 4×4×4, and on the defect's closed shells, with the supercell's 54 sites and one k-point. A closed shell's quasiparticle gives the level with the atoms held, and our own code corrects that for the cell's size, taking its charge as a point. VASP's energy of the relaxation that follows is added where an electron leaves, and subtracted where one arrives. A level that takes several electrons at once is the mean of its steps. These levels weren't converged in the cell's size or checked against measurements, and a d or f level can depend strongly on the functional from which G₀W₀ starts.", "host's_gap_eV": 0.74, "levels": {"(0/−1)": {"r²SCAN's_level_as_percent_of_HSE06's_gap": 47, "G₀W₀'s_level_above_its_valence_band_eV": 0.46, "as_percent_of_its_gap": 62, "steps": [{"from_charge": 0, "to_charge": -1, "G₀W₀'s_level_with_the_atoms_held_eV": 0.97, "change_in_a_larger_supercell_eV": -0.38}]}, "(−1/−2)": {"r²SCAN's_level_as_percent_of_HSE06's_gap": 71, "G₀W₀'s_level_above_its_valence_band_eV": 0.6, "as_percent_of_its_gap": 81, "steps": [{"from_charge": -2, "to_charge": -1, "G₀W₀'s_level_with_the_atoms_held_eV": 0.57, "r²SCAN's_relaxation_energy_eV": 0.2, "change_in_a_larger_supercell_eV": -0.17}]}}}}, "HSE06": {"method": {"name": "HSE06 supercell at one k-point, with the atoms relaxed from where r²SCAN left them after a search in PBEsol, and corrected for its size, with r²SCAN's changes of energy in a larger supercell of 128 atoms at four k-points", "program": "Our DFT code, after the semilocal runs in VASP 6.6.1, with our own scripts for the search, the relaxations and the size correction", "known_error": "As it's run here, against 18 measured levels of s and p elements on a site (13 in Si or Ge), this method was 0.08 eV off on average, or 9% of the gap (36% at worst), and mostly too high, where guessing mid-gap is 32% off. That passed our mark. For impurities of all sorts it missed our pass mark in Ge, since it lacked over a fifth of the levels and it often mistook the change from one guest to another: 30 levels were 24% of the gap off on average, and mostly too high. The tests of the method as it's run here weren't blind: the calculation, and our rules for which values count, were refined after results on those cases had been seen, though nothing was fitted to them."}, "values": {"host_band_gap_eV": 0.76, "stable_charges": [0, -1, -2], "further_charges_may_be_stable": true, "transition_levels": [{"charges": "0/-1", "above_valence_band_eV": 0.36, "below_conduction_band_eV": 0.4}, {"charges": "-1/-2", "above_valence_band_eV": 0.53, "below_conduction_band_eV": 0.23}], "capture_of_a_carrier": {"check_of_the_relaxation_energy": {"method": "r²SCAN in VASP, on its own structures, corrected for each cell's size", "in_128_atoms_with_four_k_points_eV": 0.19}, "doubt": "In r²SCAN a larger supercell with four k-points makes the relaxation energy 46% higher. Neither cell's value is known to be right. This capture's own is the first cell's, so it and the distance, Huang–Rhys factor, barrier and emission that go with it can't be trusted. The zero-phonon line doesn't depend on it.", "charge_before": 0, "captures": "electron", "zero_phonon_line_eV": 0.4, "relaxation_energy_eV": 0.2, "huang_rhys_factor": null, "classical_barrier_to_nonradiative_capture_eV": null, "emission_peak_if_radiative_eV": null, "emission_width_at_300_K_eV": null}}}, "DD-RSH-CAM": {"method": {"name": "DD-RSH-CAM supercell at one k-point, with the atoms relaxed from where r²SCAN left them after a search in PBEsol, and corrected for its size, with r²SCAN's changes of energy in a larger supercell of 128 atoms at four k-points", "program": "Our DFT code, after the semilocal runs in VASP 6.6.1, with our own scripts for the search, the relaxations and the size correction", "known_error": "As it's run here, against 16 measured levels of s and p elements on a site (13 in Si or Ge), this method was 0.10 eV off on average, or 10% of the gap (42% at worst), and mostly too high, where guessing mid-gap is 31% off. That passed our mark. It gave no value for 2 more. For impurities of all sorts it missed our pass mark in Ge, since it lacked over a fifth of the levels and it often mistook the change from one guest to another: 30 levels were 23% of the gap off on average, and mostly too high. The tests of the method as it's run here weren't blind: the calculation, and our rules for which values count, were refined after results on those cases had been seen, though nothing was fitted to them."}, "values": {"host_band_gap_eV": 0.71, "stable_charges": [0, -1, -2], "further_charges_may_be_stable": true, "transition_levels": [{"charges": "0/-1", "above_valence_band_eV": 0.28, "below_conduction_band_eV": 0.43}, {"charges": "-1/-2", "above_valence_band_eV": 0.45, "below_conduction_band_eV": 0.26}], "capture_of_a_carrier": {"check_of_the_relaxation_energy": {"method": "r²SCAN in VASP, on its own structures, corrected for each cell's size", "in_128_atoms_with_four_k_points_eV": 0.19}, "doubt": "In r²SCAN a larger supercell with four k-points makes the relaxation energy 46% higher. Neither cell's value is known to be right. This capture's own is the first cell's, so it and the distance, Huang–Rhys factor, barrier and emission that go with it can't be trusted. The zero-phonon line doesn't depend on it.", "charge_before": 0, "captures": "electron", "zero_phonon_line_eV": 0.43, "relaxation_energy_eV": 0.21, "mean_phonon_energy_meV": null, "huang_rhys_factor": null, "classical_barrier_to_nonradiative_capture_eV": null, "emission_peak_if_radiative_eV": null, "emission_width_at_300_K_eV": null}}}}, "formation_energy_from_the_elements_in_mid_gap": {"about": "The guest comes from its element at 0 K, and any atom that it replaces returns to its own, so no compound limits their chemical potentials. The Fermi level is in the middle of HSE06's gap, and each method has its own lowest charge there. The elements have r²SCAN's structures and magnetic orders in each method, but for weak moments and moves worth under 0.05 eV, and any change that r²SCAN found in a larger supercell is added in each. Unless it's noted otherwise, the r²SCAN and rev-vdW-DF2 values are VASP's, shifted by our DFT code's difference from it on single points in r²SCAN. The HSE06 value comes from the same code and supercells as its levels, with no dispersion forces. The rev-vdW-DF2 value comes from single points in VASP on r²SCAN's structures and spins, at each charge within 0.5 eV of the lowest in r²SCAN. HSE06's and rev-vdW-DF2's formation energies haven't been checked against measurements.", "r²SCAN": {"program": "VASP, shifted towards our DFT code", "charge": -1, "energy_eV": 2.27}, "HSE06": {"program": "our DFT code", "charge": -1, "energy_eV": 2.54, "by_charge_with_fermi_level_at_valence_band_top_eV": {"0": 2.55, "−1": 2.92, "−2": 3.44}}, "rev-vdW-DF2": {"program": "VASP, shifted towards our DFT code", "charge": -1, "energy_eV": 1.58}, "agreement": {"on_the_sign": "they agree", "spread_eV": 0.96, "spread_as_percent_of_the_mean_size": 45}}, "explaining_quantities": {"about": "These are for the first supercell, and the charges that came out stable, except those whose energy is only an estimate. Each functional relaxes from the last one's structure, and stops once it's predicted to gain under 8 meV more (16 in r²SCAN, after its first step), so distances may be a few hundredths of an Å off its own minimum, or still the last one's. One k-point can split bonds that should be equal, by as much as 6% for a soft centre in a narrow gap, and so a splitting of that size doesn't show a real distortion. A guest's move off its site may be false too. Orbitals are Kohn–Sham ones at the supercell's one k-point, which misses the band edges, and count from that functional's own valence-band top with no correction for the cell's charge, so they aren't transition levels. The nearest atoms needn't all be bonded.", "host_band_edges_on_r²SCAN's_structure_with_the_mean_potentials_aligned": {"r²SCAN": {"valence_band_top_eV": 0.0, "conduction_band_bottom_eV": 0.39}, "HSE06": {"valence_band_top_eV": -0.14, "conduction_band_bottom_eV": 0.62}}, "host_static_permittivity_in_r²SCAN_principal_values": [17.6, 17.6, 17.6], "r²SCAN": {"moments_and_shares": "within VASP's atomic spheres", "nearest_atoms_of_the_replaced_atom_Å": {"Ge": [2.45, 2.45, 2.46, 2.46]}, "by_charge": {"0": {"nearest_atoms_Å": {"Ge": [2.87, 2.95, 3.09, 3.11, 3.27, 3.3, 3.46, 3.48, 3.49, 3.52]}, "guest_off_its_site_Å": 1.37, "largest_move_of_a_host_atom_Å": 1.32, "the_cell's_moment_μB": 0, "highest_filled_orbital": {"eV": -0.35, "percent_on_the_guest": 1}, "lowest_empty_orbital": {"eV": 0.64, "percent_on_the_guest": 4}}, "-1": {"nearest_atoms_Å": {"Ge": [3.11, 3.11, 3.13, 3.14, 3.35, 3.35, 3.36, 3.36, 3.55, 3.55]}, "guest_off_its_site_Å": 1.35, "largest_move_of_a_host_atom_Å": 1.24, "the_cell's_moment_μB": 1, "moment_on_the_guest_μB": 0.01, "highest_filled_orbital": {"eV": 0.18, "percent_on_the_guest": 2}, "lowest_empty_orbital": {"eV": 0.52, "percent_on_the_guest": 2}}, "-2": {"nearest_atoms_Å": {"Ge": [3.11, 3.11, 3.28, 3.28, 3.32, 3.33, 3.33, 3.33, 3.6, 3.6]}, "guest_off_its_site_Å": 1.35, "largest_move_of_a_host_atom_Å": 1.42, "the_cell's_moment_μB": 0, "highest_filled_orbital": {"percent_on_the_guest": 2}, "lowest_empty_orbital": {"eV": 0.98, "percent_on_the_guest": 0}}}}, "HSE06": {"moments_and_shares": "Hirshfeld's and Voronoi's, in our DFT code", "nearest_atoms_of_the_replaced_atom_Å": {"Ge": [2.45, 2.45, 2.46, 2.46]}, "by_charge": {"0": {"nearest_atoms_Å": {"Ge": [2.86, 2.94, 3.11, 3.12, 3.26, 3.28, 3.43, 3.45, 3.46, 3.48]}, "guest_off_its_site_Å": 1.39, "largest_move_of_a_host_atom_Å": 1.3, "the_cell's_moment_μB": 0, "highest_filled_orbital": {"eV": -0.38, "percent_on_the_guest": 5}, "lowest_empty_orbital": {"eV": 0.97, "percent_on_the_guest": 4}}, "-1": {"nearest_atoms_Å": {"Ge": [3.12, 3.13, 3.13, 3.13, 3.34, 3.34, 3.35, 3.35, 3.52, 3.52]}, "guest_off_its_site_Å": 1.38, "largest_move_of_a_host_atom_Å": 1.24, "the_cell's_moment_μB": 1, "moment_on_the_guest_μB": 0.03, "highest_filled_orbital": {"eV": 0.23, "percent_on_the_guest": 3}, "lowest_empty_orbital": {"eV": 0.79, "percent_on_the_guest": 3}}, "-2": {"nearest_atoms_Å": {"Ge": [3.13, 3.13, 3.28, 3.28, 3.31, 3.31, 3.32, 3.32, 3.56, 3.57]}, "guest_off_its_site_Å": 1.38, "largest_move_of_a_host_atom_Å": 1.42, "the_cell's_moment_μB": 0, "highest_filled_orbital": {"eV": 0.15, "percent_on_the_guest": 3}, "lowest_empty_orbital": {"eV": 1.34, "percent_on_the_guest": 1}}}}, "DD-RSH-CAM": {"moments_and_shares": "Hirshfeld's and Voronoi's, in our DFT code", "nearest_atoms_of_the_replaced_atom_Å": {"Ge": [2.45, 2.45, 2.46, 2.46]}, "by_charge": {"0": {"nearest_atoms_Å": {"Ge": [2.87, 2.94, 3.1, 3.11, 3.24, 3.27, 3.42, 3.42, 3.44, 3.46]}, "guest_off_its_site_Å": 1.41, "largest_move_of_a_host_atom_Å": 1.32, "the_cell's_moment_μB": 0, "highest_filled_orbital": {"eV": -0.38, "percent_on_the_guest": 2}, "lowest_empty_orbital": {"eV": 0.88, "percent_on_the_guest": 4}}, "-1": {"nearest_atoms_Å": {"Ge": [3.11, 3.12, 3.13, 3.13, 3.32, 3.33, 3.33, 3.34, 3.5, 3.5]}, "guest_off_its_site_Å": 1.4, "largest_move_of_a_host_atom_Å": 1.25, "the_cell's_moment_μB": 1, "moment_on_the_guest_μB": 0.04, "highest_filled_orbital": {"eV": 0.2, "percent_on_the_guest": 3}, "lowest_empty_orbital": {"eV": 0.69, "percent_on_the_guest": 3}}, "-2": {"nearest_atoms_Å": {"Ge": [3.12, 3.12, 3.28, 3.27, 3.29, 3.3, 3.3, 3.31, 3.54, 3.55]}, "guest_off_its_site_Å": 1.4, "largest_move_of_a_host_atom_Å": 1.42, "the_cell's_moment_μB": 0, "highest_filled_orbital": {"eV": 0.12, "percent_on_the_guest": 3}, "lowest_empty_orbital": {"eV": 1.23, "percent_on_the_guest": 1}}}}}, "structure": {"host": {"relaxed_in": "r²SCAN", "relaxed_by": "our DFT code", "origin_choice": 2, "cell": {"a": 5.676}, "sites": [["Ge", "8a", 0.125, 0.125, 0.125]], "starting_structure": "a measured one from the Crystallography Open Database"}, "defect_in_r²SCAN": {"supercell_vectors_Å": [[8.515, -8.515, 0.0], [8.515, 0.0, 8.515], [0.0, -8.515, 8.515]], "the_16_nearest_atoms_from_the_guest_by_charge_Å": {"0": [["Ge", 2.0, -2.05, 0.14], ["Ge", -2.05, 1.99, 0.71], ["Ge", 1.31, 0.92, -2.65], ["Ge", -0.97, -1.36, -2.62], ["Ge", 0.15, 2.81, 1.65], ["Ge", -2.86, -0.21, 1.62], ["Ge", 3.1, -0.28, 1.51], ["Ge", 1.58, 1.16, 2.88], ["Ge", 0.22, -3.14, 1.5], ["Ge", -1.22, -1.63, 2.87], ["Ge", -2.6, 2.55, -1.57], ["Ge", 2.9, 2.49, -1.47], ["Ge", -2.56, -2.96, -1.47], ["Ge", 1.6, 3.99, 0.02], ["Ge", 0.17, -0.24, 4.35], ["Ge", -4.05, -1.66, 0.02]], "-1": [["Ge", 1.13, 1.13, -2.66], ["Ge", -1.15, -1.16, -2.65], ["Ge", 2.15, -2.16, 0.73], ["Ge", -2.17, 2.14, 0.73], ["Ge", 0.02, 2.95, 1.59], ["Ge", 2.96, 0.02, 1.59], ["Ge", -0.04, -2.97, 1.57], ["Ge", -2.97, -0.04, 1.57], ["Ge", 1.42, 1.42, 2.92], ["Ge", -1.44, -1.44, 2.91], ["Ge", 2.72, 2.72, -1.49], ["Ge", -2.75, -2.75, -1.5], ["Ge", -2.81, 2.78, -1.48], ["Ge", 2.78, -2.81, -1.48], ["Ge", -0.01, -0.01, 4.34], ["Ge", 1.42, 4.21, 0.0]], "-2": [["Ge", 1.14, 1.14, -2.66], ["Ge", -1.16, -1.16, -2.65], ["Ge", -2.24, 2.23, 0.89], ["Ge", 2.23, -2.24, 0.89], ["Ge", 0.05, 2.91, 1.6], ["Ge", 2.92, 0.05, 1.59], ["Ge", -0.06, -2.94, 1.57], ["Ge", -2.94, -0.06, 1.57], ["Ge", -1.46, -1.46, 2.95], ["Ge", 1.44, 1.44, 2.97], ["Ge", 2.73, 2.73, -1.49], ["Ge", -2.78, 2.74, -1.44], ["Ge", 2.74, -2.78, -1.44], ["Ge", -2.76, -2.76, -1.5], ["Ge", -0.01, -0.02, 4.36], ["Ge", 1.43, 4.2, 0.01]]}}}, "notes": {"on all the methods": ["Charges from 0 to −2 were calculated, in a supercell of 54 atoms whose images lie 12.0 Å apart. There, at one mean-value k-point, away from Γ, VASP relaxed 45 defect structures with PBEsol, and then, with r²SCAN, the best at each charge that the defect held. A relaxation stops, often at its first step in the second functional, once it is predicted to gain under 4 meV more in the first or 8 meV in the second (16 after its first step), and that gain is counted. One that runs out of steps may have up to 50 meV left. The size correction (after Kumagai and Oba) uses a static permittivity of 17.6. Across a direct gap of only 0.35 eV that permittivity may be too large, and so the correction too small. Of the structures in PBEsol, 36 began from random distortions, at charges of 0, −1 and −2. Where PBEsol left other forms near the best there, the lowest few were relaxed in r²SCAN too. That stage found no clearly lower state that is counted. Since the first supercell's size can decide between close structures, four more of them, at charges of 0, −1 and −2, were relaxed in r²SCAN in a larger one too. No clearly lower state came of that.", "No run was made at a positive charge, since the search stops where PBEsol shows no level of the defect's own for more holes, so such a state isn't ruled out. That near the conduction-band bottom, and at so high a charge, (−1/−2) may not lie in the gap at all, given the error of the correction for the cell's size.", "At a charge of 0 and −1 the larger supercell changed the energy by far more than is usual, so the two cells may have relaxed to different structures, and the energies and levels there are less sure. The capture's numbers may then be far off, since its energy includes that change, and its relaxation is the first cell's.", "Only the nearest neighbours are listed, so longer bonds may be left out.", "Every value leaves out spin–orbit coupling, which in r²SCAN narrows the host's gap by 0.09 eV (26%).", "The host was relaxed with its symmetry kept. On a coarser k-mesh that both codes took, VASP's gap with the supercell's PAW files differs from our DFT code's in HSE06 by −0.033 eV (−4.3%), and in DD-RSH-CAM by −0.028 eV (−4.0%).", "DD-RSH-CAM's share of exact exchange comes from the electronic permittivity in r²SCAN, and wasn't made self-consistent. Fitted to the screening in the random-phase approximation on r²SCAN's bands, its inverse range is 1.20 Å⁻¹.", "On r²SCAN's lattice Ge's conduction-band bottom lies at Γ in r²SCAN, and in HSE06 the valleys at Γ and L are level to within 0.01 eV. A shallow donor's estimate takes the mass at Γ, which is much lighter, so it is too shallow.", "The search can still miss a lower structure. In 91 settled defects of a random sample, twelve further random starting structures at each charge that they held lowered the least energy at some Fermi level by over 0.1 eV in 11, in r²SCAN's first supercell. The median of those falls was 0.4 eV (17% of the gap), and the largest 1.9 eV. Counting unstable charges too, 27 of 424 states fell by over 0.1 eV. This record's values include no such further random structures.", "To scale any error here, 0.1 eV is 13% of this crystal's gap in HSE06. The tests and other runs of ours that the methods' notes cite mostly used earlier builds of the programs."], "on r²SCAN": ["Aligned by the mean electrostatic potential, HSE06's valence-band top lies 0.14 eV below r²SCAN's, and its conduction-band bottom 0.23 eV above r²SCAN's, whose gap is 0.39 eV with the supercell's settings. Unless it is said below, a deep level stays put while those edges move, so its depth changes by that edge's shift.", "With r²SCAN, VASP also relaxed the states that are stable or nearly so in a larger supercell, of 128 atoms whose images lie 16.1 Å apart, and corrected them likewise. That changed their energies by +0.94 eV at 0, +0.56 eV at −1 and +0.39 eV at −2. In that cell they and the perfect crystal were last relaxed with four k-points in place of one, which by itself changed their energies by up to 0.46 eV. The results include those changes, while the structures and the relaxation that follows a capture are the first cell's. Any other charge takes the change of the nearest one that was repeated. Counting from the valence-band top, the first cell alone gave (0/−2) at 0.72 eV. A still larger cell might move (0/−1), (−1/−2) and the formation energy by up to as much again, either way.", "At a charge of −2, it has 10 Ge at 3.11 to 3.60 Å, where Ge had 4 Ge at 2.46 Å, and lies 1.4 Å off the site, and 2 Ge atoms have moved 1.4 Å away from the defect's site. At a charge of −1, with one unpaired electron and 51% of the atoms' spin on four Ge, it has 10 Ge at 3.11 to 3.55 Å, where Ge had 4 Ge at 2.46 Å, and lies 1.4 Å off the site, and 2 Ge atoms have moved 1.2 Å away from the defect's site. At a charge of 0, it has 9 Ge at 2.87 to 3.49 Å, where Ge had 4 Ge at 2.46 Å, and lies 1.4 Å off the site, and one Ge atom has moved 1.3 Å away from the defect's site.", "At a charge of 0 the defect can capture an electron from the conduction-band bottom, which frees 0.40 eV. The atoms then move, by 9.6 amu^½ Å in mass-weighted distance, and give 0.13 eV to phonons. Of that relaxation, 0.02 eV is the correction for the cell's size. The motion and its forces are only those within the cell. Any error in HSE06's gap passes into these energies. With the atoms held, the captured electron's level lies near its band as the supercell's own run has that, which needn't be at the edge from which these energies count. So it may be mixed with that band's states, which would weaken the forces, and the phonons' energy, the Huang–Rhys factor and any emission's width aren't settled. In our tests of an earlier version of this method in GaN, emission peaks were 0.15 to 0.9 eV too low, or 4 to 26% of its gap. In r²SCAN a larger supercell with four k-points makes the relaxation energy 46% higher. Neither cell's value is known to be right. This capture's own is the first cell's, so it and the distance, Huang–Rhys factor, barrier and emission that go with it can't be trusted. The zero-phonon line doesn't depend on it.", "The supercell's shape and volume were held, and the strain around this Ba reaches its images, so the formation energies may be too high or too low.", "The level (−1/−2) lies inside r²SCAN's own conduction band, and would leave the gap if it moved with that edge to HSE06's. The charge −1 is stable by only 0.09 eV, which is within this method's error, so it may not be stable at all.", "The chemical potentials rest on energies at 0 K in r²SCAN, by our DFT code, of the elements, the host and any competing phases, each relaxed within its symmetry and searched for lower magnetic states in small cells. Those phases were picked from lists of known and predicted crystals by earlier calculations and learned potentials' estimates, so one may have been missed. Unmeasured cells that seem to be only the host with a little of the guest weren't counted."], "on HSE06": ["Our DFT code then relaxed the perfect cell and three of the defect's structures in HSE06, on the same lattice. The perfect cell's atoms hardly moved. The valence-band top is the perfect cell's highest level, moved by HSE06's step from its k-point to the true top, and the gap of 0.8 eV is HSE06's by our DFT code.", "At each structure's end our DFT code searched for a lower electronic state, with the net spin free. The atoms were held in that search, so it can miss a state that is lower only once they have moved. For the states that count it found none more than 0.03 eV lower.", "With r²SCAN, VASP also relaxed the states that are stable or nearly so in a larger supercell, of 128 atoms whose images lie 16.1 Å apart, and corrected them likewise. That changed their energies by +0.94 eV at 0, +0.56 eV at −1 and +0.39 eV at −2. In that cell they and the perfect crystal were last relaxed with four k-points in place of one, which by itself changed their energies by up to 0.46 eV. HSE06 wasn't run in that cell, and its energies at those charges are given the same changes. A still larger cell might move a level by up to as much again, either way. Any other charge takes the change of the nearest one that was repeated.", "As the Fermi level rises through the gap, the defect's charge goes from 0 to −1, then −2. (0/−1) lies 0.36 eV above the valence-band top and 0.40 eV below the conduction-band bottom. (−1/−2) lies 0.53 eV above the valence-band top and 0.23 eV below the conduction-band bottom. No positive state was found to be stable in the gap.", "Counting from the valence-band top, the study from r²SCAN's energies, in the same gap, has (0/−1) at 0.36 eV; (−1/−2) at 0.54 eV.", "At a charge of −2, it has 10 Ge at 3.13 to 3.57 Å, where Ge had 4 Ge at 2.46 Å, and lies 1.4 Å off the site, and 2 Ge atoms have moved 1.4 Å away from the defect's site. At a charge of −1, with one unpaired electron and 43% of the atoms' spin on four Ge, it has 10 Ge at 3.12 to 3.52 Å, where Ge had 4 Ge at 2.46 Å, and lies 1.4 Å off the site, and 2 Ge atoms have moved 1.2 Å away from the defect's site. At a charge of 0, it has 10 Ge at 2.86 to 3.48 Å, where Ge had 4 Ge at 2.46 Å, and lies 1.4 Å off the site, and one Ge atom has moved 1.3 Å away from the defect's site.", "The defect's own relaxation in HSE06 gained 0.01 eV at 0, 0.01 eV at −1 and 0.01 eV at −2.", "At a charge of 0 the defect can capture an electron from the conduction-band bottom, which frees 0.40 eV. The atoms then move, by 9.5 amu^½ Å in mass-weighted distance, and give 0.20 eV to phonons. Of that relaxation, 0.02 eV is the correction for the cell's size. The motion and its forces are only those within the cell. By the forces that set off that motion, the phonons' mean energy is 16 meV. Any error in HSE06's gap passes into these energies. This hybrid's light, as it's calculated here, wasn't checked against measurement. In r²SCAN a larger supercell with four k-points makes the relaxation energy 46% higher. Neither cell's value is known to be right. This capture's own is the first cell's, so it and the distance, Huang–Rhys factor, barrier and emission that go with it can't be trusted. The zero-phonon line doesn't depend on it.", "The charge −1 is stable by only 0.09 eV, which is within this method's error, so it may not be stable at all."], "on DD-RSH-CAM": ["Our DFT code then relaxed the perfect cell and three of the defect's structures in DD-RSH-CAM, on the same lattice. The perfect cell's atoms hardly moved. The valence-band top is the perfect cell's highest level, moved by DD-RSH-CAM's step from its k-point to the true top, and the gap of 0.7 eV is DD-RSH-CAM's by our DFT code. DD-RSH-CAM's share of exact exchange falls from 100% at short range to 6% at long range, which is the inverse of the crystal's electronic permittivity, and is half way between at 0.4 Å.", "At each structure's end our DFT code searched for a lower electronic state, with the net spin free. The atoms were held in that search, so it can miss a state that is lower only once they have moved. For the states that count it found none more than 0.03 eV lower.", "With r²SCAN, VASP also relaxed the states that are stable or nearly so in a larger supercell, of 128 atoms whose images lie 16.1 Å apart, and corrected them likewise. That changed their energies by +0.94 eV at 0, +0.56 eV at −1 and +0.39 eV at −2. In that cell they and the perfect crystal were last relaxed with four k-points in place of one, which by itself changed their energies by up to 0.46 eV. DD-RSH-CAM wasn't run in that cell, and its energies at those charges are given the same changes. A still larger cell might move a level by up to as much again, either way. Any other charge takes the change of the nearest one that was repeated.", "As the Fermi level rises through the gap, the defect's charge goes from 0 to −1, then −2. (0/−1) lies 0.28 eV above the valence-band top and 0.43 eV below the conduction-band bottom. (−1/−2) lies 0.45 eV above the valence-band top and 0.26 eV below the conduction-band bottom. No positive state was found to be stable in the gap.", "Counting from the valence-band top, the study from r²SCAN's energies, in HSE06's gap of 0.8 eV, has (0/−1) at 0.36 eV; (−1/−2) at 0.54 eV. That puts (0/−1) 0.40 eV and (−1/−2) 0.22 eV below HSE06's conduction-band bottom.", "At a charge of −2, it has 10 Ge at 3.12 to 3.55 Å, where Ge had 4 Ge at 2.46 Å, and lies 1.4 Å off the site, and 2 Ge atoms have moved 1.4 Å away from the defect's site. At a charge of −1, with one unpaired electron and 41% of the atoms' spin on four Ge, it has 10 Ge at 3.11 to 3.50 Å, where Ge had 4 Ge at 2.46 Å, and lies 1.4 Å off the site, and 2 Ge atoms have moved 1.2 Å away from the defect's site. At a charge of 0, it has 10 Ge at 2.87 to 3.46 Å, where Ge had 4 Ge at 2.46 Å, and lies 1.4 Å off the site, and one Ge atom has moved 1.3 Å away from the defect's site.", "The defect's own relaxation in DD-RSH-CAM gained 0.02 eV at 0, 0.02 eV at −1 and 0.02 eV at −2.", "At a charge of 0 the defect can capture an electron from the conduction-band bottom, which frees 0.43 eV. The atoms then move, by 9.8 amu^½ Å in mass-weighted distance, and give 0.21 eV to phonons. Of that relaxation, 0.02 eV is the correction for the cell's size. The motion and its forces are only those within the cell. Any error in DD-RSH-CAM's gap passes into these energies. With the atoms held, the captured electron's level lies near its band as the supercell's own run has that, which needn't be at the edge from which these energies count. So it may be mixed with that band's states, which would weaken the forces, and the phonons' energy, the Huang–Rhys factor and any emission's width aren't settled. This hybrid's light, as it's calculated here, wasn't checked against measurement. In r²SCAN a larger supercell with four k-points makes the relaxation energy 46% higher. Neither cell's value is known to be right. This capture's own is the first cell's, so it and the distance, Huang–Rhys factor, barrier and emission that go with it can't be trusted. The zero-phonon line doesn't depend on it.", "The charge −1 is stable by only 0.08 eV, which is within this method's error, so it may not be stable at all."]}, "run_times": ["HSE06 single point, with a search for lower states, in our DFT code, 2 runs (54 atoms): 136 to 271 s each on 8 vCPUs (AMD EPYC, Intel Xeon).", "HSE06 relaxation, with a search for lower states, in our DFT code, 4 runs (54 atoms): 59 to 367 s each on 8 vCPUs (AMD EPYC, Intel Xeon).", "HSE06 band edges of the host in our DFT code (2 atoms): 6 s on 16 vCPUs (AMD EPYC).", "DD-RSH-CAM single point, with a search for lower states, in our DFT code, 2 runs (54 atoms): 165 to 333 s each on 8 vCPUs (AMD EPYC).", "DD-RSH-CAM relaxation, with a search for lower states, in our DFT code, 4 runs (54 atoms): 87 to 529 s each on 8 vCPUs (AMD EPYC, Intel Xeon).", "DD-RSH-CAM band edges of the host in our DFT code (2 atoms): 5 s on 16 vCPUs (AMD EPYC).", "HSE06 single point of a reference in our DFT code, 2 runs (1 to 2 atoms): 9 to 16 s each on 8 vCPUs (AMD EPYC).", "r²SCAN single point, with a search for lower states, in our DFT code, 4 runs (54 atoms): 27 to 73 s each on 8 vCPUs (AMD EPYC, Intel Xeon).", "r²SCAN single point of a reference in our DFT code, 2 runs (1 to 2 atoms): 4 to 6 s each on 8 vCPUs (AMD EPYC, Intel Xeon).", "G₀W₀ of the host in our DFT code (2 atoms): 5 s on 16 vCPUs (AMD EPYC).", "G₀W₀ of a doped supercell in our DFT code, 2 runs (54 atoms): 79 to 82 s each on 16 vCPUs (AMD EPYC)."]}